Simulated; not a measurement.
{"material": "amorphous Zn₆₈W₂₀In₁₂ oxide", "nominal_atomic_percent": {"In": 4.88, "O": 59.35, "W": 8.13, "Zn": 27.64}, "how_its_cells_were_made": "The learned potential PET-MAD-S 1.6 cooled 6 melts of about 100 atoms (starting temperature 2500 to 4200 K) at 55 to 93 K/ps, with its pressure corrected to DFT's, to 45% of their starting temperature, and then to 300 K in a few ps. VASP, in r²SCAN+rVV10 without spin, then relaxed each glass's atoms and volume at 0 K. Springs kept the hot anions from pairing. So fast a quench leaves more disorder than a real glass has, and the composition may really crystallise or unmix.", "cell": "Number 1 of 6. One cell's values scatter about the glass's.", "atoms_in_the_cell": {"In": 4, "O": 57, "W": 8, "Zn": 27}, "structure": {"method": "A learned potential's quench, last relaxed in r²SCAN+rVV10 by our DFT code.", "cubic_cell_side_angstrom": 11.009, "positions_angstrom": {"In": [[0.85, 7.98, 2.33], [1.83, 1.68, 4.27], [9.43, 6.95, 5.14], [3.38, 7.52, 8.22]], "O": [[6.97, 9.25, 7.9], [7.25, 5.94, 8.31], [10.55, 1.03, 0.39], [10.93, 4.43, 7.71], [3.2, 10.86, 3.92], [2.57, 2.71, 9.43], [1.1, 9.48, 0.86], [0.4, 0.29, 3.61], [2.47, 1.55, 2.07], [5.62, 4.09, 6.32], [8.41, 3.62, 8.98], [7.97, 1.24, 1.45], [7.24, 3.74, 1.2], [5.37, 10.07, 5.3], [3.76, 10.16, 1.15], [7.86, 6.48, 1.26], [2.74, 3.99, 6.95], [9.46, 7.14, 7.26], [3.6, 5.61, 4.75], [9.94, 1.99, 5.56], [5.1, 3.69, 9.5], [1.17, 4.56, 0.01], [3.2, 5.68, 9.44], [4.79, 0.33, 8.25], [0.79, 3.49, 4.25], [10.39, 7.3, 0.98], [8.22, 0.63, 9.61], [6.48, 5.39, 3.36], [3.84, 4.2, 0.86], [3.72, 2.72, 4.58], [10.52, 9.82, 6.45], [6.37, 10.25, 0.08], [7.45, 1.36, 6.8], [8.81, 4.66, 6.34], [9.05, 9.63, 0.79], [1.84, 1.28, 6.44], [9.81, 5.95, 9.55], [0.35, 6.12, 5.53], [1.8, 10.59, 9.08], [9.74, 4.22, 1.52], [5.45, 0.77, 2.87], [7.58, 3.06, 4.27], [10.69, 1.64, 8.25], [4.75, 1.62, 0.27], [10.09, 8.3, 3.63], [3.15, 9.28, 6.62], [7.07, 8.7, 2.87], [4.4, 8.1, 3.88], [7.28, 6.92, 5.39], [9.21, 5.43, 3.59], [4.05, 8.71, 9.71], [1.37, 7.6, 8.4], [1.86, 8.56, 4.32], [10.18, 9.62, 9.18], [4.86, 6.59, 7.26], [8.11, 0.2, 4.26], [1.42, 6.07, 2.67]], "W": [[2.81, 4.27, 10.42], [8.23, 1.69, 5.17], [3.6, 9.37, 4.81], [7.91, 5.07, 2.26], [4.08, 0.76, 1.73], [8.9, 5.16, 8.21], [7.98, 10.96, 0.23], [3.92, 4.12, 5.65]], "Zn": [[4.51, 1.91, 9.22], [0.01, 0.64, 6.62], [8.95, 8.95, 7.87], [10.77, 4.14, 5.73], [6.14, 10.8, 6.91], [5.6, 9.71, 9.38], [5.63, 3.5, 0.35], [10.55, 5.56, 0.25], [10.53, 8.66, 10.72], [9.49, 2.46, 0.98], [7.14, 4.88, 5.29], [1.22, 2.9, 7.91], [0.04, 9.71, 4.59], [6.17, 7.33, 3.81], [6.47, 10.29, 3.6], [0.13, 0.42, 9.7], [0.66, 0.23, 1.73], [0.4, 6.32, 7.5], [1.91, 6.46, 4.5], [6.56, 7.5, 7.08], [8.74, 8.19, 2.13], [0.14, 4.67, 2.91], [2.62, 9.59, 10.6], [8.8, 1.9, 8.32], [5.47, 5.03, 8.25], [2.94, 0.1, 7.57], [0.71, 9.3, 7.93]]}}, "density": {"method": "The volume that VASP's r²SCAN+rVV10 gave after the learned potential's quench.", "known_error": "It was 4% from the measured density (root mean square) in 45 oxide glasses and dense films.", "g_per_cm3": 5.73}, "thermal_conductivity": {"method": "Calculated by the harmonic theory of Allen and Feldman, in r²SCAN+rVV10 without spin, by our plane-wave PAW DFT code. That relaxed the cell's atoms again at its volume, to 0.003 eV/Å, and found its force constants by perturbation theory, at 500 eV and Γ. They were interpolated to 4×4×4 wavevectors, with the long-ranged forces of the Born charges. A mode's diffusivity sums its couplings to the others by the heat flux, and we gave that sum's delta function a Gaussian's standard deviation of 0.97 meV, which is four spacings of the lower half of the modes. The modes have Bose–Einstein statistics, and the structure is frozen at every temperature. Anharmonicity, the long free paths of sound waves, any electrons' heat and a film's interfaces are left out.", "known_error": "It usually reads low, and it failed its check on films. For about 55 bulk oxide glasses at room temperature, it gave a median 0.8 of the measured value, and 0.65 to 1.1 for eight in ten. About a quarter of those were measured as diffusivities, which we multiplied by our own heat capacities. For 19 oxide and nitride films the median was 0.8 too, but that range was 0.5 to 1.6, and it predicted the changes between one laboratory's films no better than assuming none. In–Zn and In–Ga–Zn oxides read 0.45 to 0.75, and no oxide of Hf or Zr could be checked. Other temperatures are nearly unchecked, and the cold values can be much lower still, as Si₃N₄'s was at 100 K.", "at_300_k_w_per_m_k": 0.497, "along_x_y_and_z_at_300_k_w_per_m_k": [0.495, 0.505, 0.489], "by_temperature_w_per_m_k": {"100 K": 0.322, "150 K": 0.396, "200 K": 0.442, "250 K": 0.474, "300 K": 0.497, "400 K": 0.525, "500 K": 0.541, "600 K": 0.551}}, "dielectric_response": {"method": "Perturbation theory in r²SCAN+rVV10 by our DFT code, on a shifted 2×2×2 mesh, with the ions' part from the harmonic modes at Γ. One soft mode can dominate that part in a cell.", "known_error": "These weren't themselves checked against measurements. In 356 oxide cells both constants were a median 2% above those of a method in VASP, whose static constant erred by about 25% against measured oxides. That one was 1.6 to 1.8 times too high for five of nine films with much La or Zr, and only 0.4 to 0.6 of the four highest measured constants, those of Nb₂O₅, SrTa₂O₆, LaLuO₃ and a bismuth borate.", "electronic_dielectric_constant": 3.75, "static_dielectric_constant": 10.7, "mean_born_charges_e": {"In": 3.2, "O": -1.89, "W": 4.67, "Zn": 2.13}}, "run_times": ["r²SCAN+rVV10 relaxation, perturbation theory with a field and Allen–Feldman sums in our DFT code (96 atoms): 624 s on 16 vCPUs (AMD EPYC)."]}